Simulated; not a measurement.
{"formula": "FeIn2Te4", "space_group": "I-4", "property": "band gap and magnetic moments under pressure", "method": {"name": "r²SCAN+rVV10, from cells of slightly less and more volume with the shape and atoms relaxed, at 0 K", "program": "dft", "known_error": "In our tests of r²SCAN on nine mostly stiff crystals without moments, the gap's dE/d ln V was on average 1.0 eV from the measured one and its dE/dP 7 meV per GPa, though a soft crystal's error per GPa can be many times that, and those tests say nothing of a magnet's slopes."}, "notes": ["The slopes leave out spin–orbit coupling, which can change them.", "The remaining notes are on the crystal's structure and ground state.", "Without a U, the gap in r²SCAN+rVV10 of a compound with moments on an open d shell can be several times too narrow.", "r²SCAN+rVV10 can choose the wrong magnetic order, or give one to a crystal that really has none."], "caution": "Some of these results are doubtful; see the notes after them.", "structure": {"cell": {"a": 6.185, "c": 12.226}, "sites": [["Fe", "2a", 0, 0, 0], ["In", "2b", 0, 0, 0.5], ["In", "2c", 0, 0.5, 0.25], ["Te", "8g", 0.2124, 0.2625, 0.8688]], "relaxed_in": "r²SCAN+rVV10", "starting_structure": "a calculated one from the Alexandria database"}, "values": {"gap_slope_with_pressure_meV_per_GPa": -25.6, "gap_slope_with_log_volume_eV": 0.76, "least_direct_gap_slope_with_log_volume_eV": 0.52, "log_moment_slope_with_log_volume": 0.12, "hydrostatic_bulk_modulus_GPa": 29.6}, "ground_state": {"method": "r²SCAN+rVV10", "program": "dft", "energy_above_hull_meV_per_atom": 34, "band_gap_eV": 0.44, "band_gap_with_spin_orbit_eV": 0.43, "magnetic_order": "antiferromagnetic"}, "notes_on_the_results": {"notes": ["With 2% less and more volume (steps of 0.02 in ln V), and the shape and atoms relaxed, in the same magnetic order, the pressure changes by +0.62 and −0.56 GPa, which is a bulk modulus of 29.6 GPa. Each 1% of volume changes a by 0.32% and c by 0.35%.", "The r²SCAN+rVV10 gap changes by −16 meV when squeezed and by +15 meV when stretched, so dE/d ln V is 0.76 eV and dE/dP is −25.6 meV per GPa.", "The least direct gap changes by −11 meV when squeezed and by +10 meV when stretched, so its dE/d ln V is 0.52 eV and its dE/dP is −17.6 meV per GPa.", "The integral of the spin density's size, which is 0.56 μB per atom, changes by −0.25% when squeezed and by +0.23% when stretched, so d ln m/d ln V is 0.12.", "A slope of under 1 eV in the volume is within the method's error, so even its sign is unsure.", "The remaining notes are on the crystal's structure and ground state.", "Another structure of this formula, one built by analogy with a form of MnIn₂Te₄, in space group I-42m, lies 6 meV per atom below the crystal.", "In its magnetic order, a distortion strains the crystal by up to 0.6% and shifts atoms by up to 0.02 Å, which is averaged out in the structure that is given."]}, "run_times": {"this_property": ["r²SCAN+rVV10 relaxation in a fixed cell, 9 runs (14 atoms, 90 k-points, spin-polarised): from 57 s (1 step) to 3.2 min (4 steps) on 16 vCPUs (Intel Xeon), summing to 21 min.", "r²SCAN+rVV10 single point with band energies, 3 runs (14 atoms, 90 k-points, spin-polarised): from 65 s (bands at 42 k-points) to 3.9 min (bands at 78 k-points) on 16 vCPUs (Intel Xeon), summing to 6.2 min.", "Together these used 7.3 vCPU-hours."]}}